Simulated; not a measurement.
{"material": "amorphous SiO₂/largely crystalline HfO₂ with an oxide layer of 50% Pb and 50% Ti", "family": "dipole layers between amorphous silica and largely crystalline hafnia", "design": {"dopant": "Ti", "codopant": "Pb", "share": 50}, "added_cations_1e14_per_cm2": {"Pb": 3.63, "Ti": 3.63}, "method": "Learned potentials made this structure. NEP89 quenched the two films, and PET-MAD relaxed them, and then, with every mass set to 25 u, melted the middle of the stack at 5000 K, held it at 3200 K for 4.5 ps, cooled it to 1400 K in 9 ps and then to 100 K, and relaxed it. r²SCAN at 500 eV (PAW, Γ point, dipole correction) then relaxed it for up to 12 steps, towards 0.12 eV/Å. Atoms tagged 0 stayed where the potentials put them, and those tagged 2 moved as one body. The undoped stacks' and crystalline oxides' values were calculated beforehand in the DFT code, with the same PAW files. A threshold shift is the vacuum step of a blank, which is the same stack with a layer of HfO₂, less this stack's.", "check_against_measurements": "This method missed its check: for six elements, differences between mean shifts were 0.32 V off, where 0.25 was allowed and predicting no change gives 0.44. That supports a large change's direction, and not its size. The other quantities are unchecked. No measured shift was compared for Pb. Measured with Ti alone, in other stacks: about +0.25 V for 1 nm of its oxide (Maeng et al., Applied Physics Letters 96, 082905, 2010).", "limits": "There is no silicon channel, gate metal or fixed charge, and the layer was put at the interface by hand. The potentials have no explicit long-range electrostatics. PET-MAD's energies favour large dipoles more than r²SCAN's do, so it probably exaggerates differences between layers. The slab's free faces can set its gap. The melt's height is fixed by an assumed volume for each oxide, which the added thickness mostly repeats.", "note": "This is one small glass. Its step scatters from glass to glass by 0.6 to 1.2 V, depending on the layer, so only the mean of many is a prediction. A state's shares are as the DFT code divides it among the atoms, and another division would give other shares.", "zero_of_the_shifts": "The blank only adds HfO₂ to HfO₂, which should shift nothing, yet its vacuum step lies 0.26 ± 0.05 V from that of the stack with no layer, for an unknown cause. So the zero of these shifts is unsure by about that much, and those from the blank were mostly more negative than the measured ones.", "threshold_shift_of_all_cells_V": {"mean": -0.456, "standard_error": 0.061, "cells": 127, "mean_from_the_stack_with_no_layer": -0.196}, "r2SCAN": {"vacuum_step_hafnia_less_silica_eV": -0.436, "slab_gap_eV": 3.002, "highest_filled_state_shares": {"O": 0.95, "Si": 0.0, "Hf": 0.05, "Pb": 0.01, "Ti": 0.0}, "lowest_empty_state_shares": {"O": 0.25, "Si": 0.01, "Hf": 0.02, "Pb": 0.03, "Ti": 0.7}, "threshold_shift_V": -0.448, "largest_force_left_eV_per_angstrom": 0.05, "dopants": {"Pb": {"effective_coordination_number": 3.25, "oxygen_bond_angstrom": 2.332, "share_of_its_oxygens_on_Si": 0.0, "share_of_its_oxygens_on_Hf": 1.0}, "Ti": {"effective_coordination_number": 4.7, "oxygen_bond_angstrom": 1.897, "share_of_its_oxygens_on_Si": 0.25, "share_of_its_oxygens_on_Hf": 0.62}}, "Si_O_Si_bridges": 44, "oxygens_on_one_Si": 8, "O_O_bonds": 0}, "structure_from_the_learned_potentials": {"cell_angstrom": [10.5, 10.5, 29.0], "elements": "O Si O O O O Si O O O Si O O Si O O Si Si Si O O Si O O O Si Si O Si O O O Si O O Si Si O O Si O Si O Si O O O O Si Si O O Si O O Si O O Si O O O O O O O Si O O O Si O O O Hf O O O O O Hf O O Hf O O Hf O O O Hf O O O Hf O O O Hf O Hf O O O O O O O O O O O Hf O O Hf Hf Hf O O Hf O O Hf Hf Hf Hf Hf Hf Hf O O O Hf Hf Hf O O O O O O Hf O Pb O O Pb O O Pb O Ti Ti O O O Ti O Ti O O O Pb", "tags": "01001000101100110111010010110011010010011000100000010010000101110110111111221222111211221221211221211122211212222211212222212122211111112111121211111111111111111111", "positions_angstrom": [[7.891, 5.193, 6.298], [9.383, 1.782, 10.328], [6.822, 0.282, 8.028], [1.609, 0.13, 7.979], [1.769, 1.766, 10.248], [0.536, 1.276, 5.857], [8.693, 3.921, 6.963], [8.406, 7.182, 8.0], [6.135, 9.578, 12.73], [0.491, 7.145, 7.892], [8.899, 4.663, 10.08], [7.839, 1.725, 9.849], [2.058, 3.404, 5.349], [9.74, 7.282, 8.938], [9.71, 6.077, 10.061], [6.928, 9.053, 10.13], [4.563, 2.6, 8.237], [1.555, 5.744, 14.108], [3.308, 4.956, 11.691], [7.424, 4.921, 10.719], [5.439, 8.671, 7.732], [0.298, 9.54, 10.9], [3.94, 5.146, 5.21], [1.858, 6.798, 5.619], [2.945, 5.462, 10.178], [4.308, 0.776, 5.908], [6.022, 5.721, 10.874], [4.509, 6.158, 18.024], [6.03, 9.64, 8.882], [7.02, 7.79, 5.826], [3.789, 1.1, 11.951], [7.238, 8.077, 14.946], [7.302, 1.797, 8.294], [9.97, 8.672, 9.79], [4.41, 7.724, 5.464], [0.564, 7.515, 6.296], [6.91, 8.549, 11.72], [9.622, 7.086, 5.668], [4.414, 2.258, 5.16], [3.134, 2.199, 10.992], [9.898, 0.529, 11.303], [1.221, 1.483, 8.781], [6.127, 2.892, 8.335], [3.434, 6.524, 5.946], [4.954, 4.873, 11.774], [3.928, 3.719, 7.282], [5.436, 10.142, 5.551], [4.317, 1.161, 7.5], [8.194, 6.815, 6.419], [3.628, 3.622, 5.694], [8.135, 2.38, 7.01], [2.732, 5.792, 12.943], [0.884, 2.815, 6.278], [3.536, 6.479, 7.556], [10.12, 1.437, 8.941], [1.424, 10.497, 6.357], [8.848, 4.271, 8.523], [2.868, 0.084, 5.62], [5.616, 8.594, 6.115], [9.567, 3.341, 10.847], [0.703, 9.109, 6.038], [6.179, 7.088, 11.711], [2.744, 3.466, 11.896], [4.614, 10.102, 9.668], [10.112, 3.799, 6.189], [4.078, 2.642, 9.76], [3.778, 6.427, 9.138], [1.507, 2.741, 7.794], [5.348, 6.051, 9.431], [2.009, 9.278, 16.689], [3.391, 9.242, 10.375], [3.314, 7.884, 9.56], [9.816, 3.275, 16.612], [9.61, 6.312, 15.928], [10.049, 0.675, 22.311], [8.302, 10.059, 22.024], [6.445, 10.495, 16.533], [6.55, 9.737, 23.836], [8.3, 7.336, 21.832], [8.297, 2.086, 21.824], [8.393, 4.622, 16.114], [2.48, 9.99, 13.942], [3.187, 2.017, 15.59], [4.799, 8.59, 23.413], [10.077, 6.216, 20.251], [6.603, 3.0, 18.665], [1.298, 8.591, 23.417], [1.298, 4.813, 22.026], [3.189, 0.968, 20.134], [4.798, 10.06, 22.021], [8.298, 3.337, 23.41], [4.741, 3.832, 16.792], [8.299, 4.811, 22.024], [6.962, 3.004, 15.505], [8.312, 6.745, 19.387], [3.05, 2.044, 23.78], [3.053, 7.296, 23.789], [4.52, 1.073, 17.932], [6.549, 5.924, 22.315], [4.322, 3.952, 19.402], [9.021, 7.065, 13.97], [0.372, 1.333, 14.517], [4.796, 4.812, 22.025], [6.546, 7.296, 23.784], [6.548, 2.045, 23.778], [2.963, 6.509, 20.179], [6.717, 5.592, 16.769], [4.795, 7.337, 21.829], [9.623, 7.936, 18.325], [4.796, 2.086, 21.824], [10.045, 2.043, 23.783], [1.298, 10.061, 22.024], [3.048, 0.675, 22.309], [1.295, 7.339, 21.834], [4.272, 9.053, 18.808], [6.01, 9.962, 18.452], [8.3, 8.589, 23.415], [0.26, 7.732, 16.718], [3.047, 9.737, 23.837], [1.295, 2.088, 21.827], [4.797, 3.337, 23.41], [10.05, 9.736, 23.84], [10.046, 7.294, 23.792], [1.157, 7.423, 19.733], [10.048, 5.927, 22.318], [10.04, 10.268, 13.754], [1.297, 3.339, 23.412], [6.55, 0.674, 22.309], [3.047, 5.927, 22.317], [5.068, 1.944, 16.102], [8.512, 5.052, 18.32], [1.422, 1.524, 17.628], [6.794, 8.227, 19.005], [4.837, 7.233, 19.625], [2.503, 0.08, 18.417], [4.862, 2.116, 19.746], [6.548, 4.485, 23.838], [6.451, 5.948, 20.084], [7.858, 5.434, 14.232], [6.353, 0.63, 20.033], [1.943, 7.071, 15.07], [10.048, 4.484, 23.84], [1.217, 2.5, 15.842], [3.047, 4.485, 23.84], [5.725, 6.255, 14.885], [5.412, 0.946, 14.27], [1.344, 9.331, 19.393], [2.701, 4.713, 17.949], [1.827, 9.764, 10.396], [0.14, 6.079, 13.399], [8.944, 2.956, 18.935], [1.495, 6.711, 17.89], [6.615, 9.751, 14.787], [4.178, 10.232, 13.125], [10.021, 8.738, 15.004], [8.346, 8.23, 12.4], [8.124, 0.241, 14.144], [2.828, 8.756, 15.165], [4.621, 8.954, 14.874], [5.761, 4.594, 18.092], [1.559, 4.398, 15.009], [0.36, 9.022, 12.397], [3.809, 8.927, 11.897], [7.15, 2.273, 13.463]]}, "structure_after_r2SCAN": {"cell_angstrom": [10.5, 10.5, 29.0], "elements": "O Si O O O O Si O O O Si O O Si O O Si Si Si O O Si O O O Si Si O Si O O O Si O O Si Si O O Si O Si O Si O O O O Si Si O O Si O O Si O O Si O O O O O O O Si O O O Si O O O Hf O O O O O Hf O O Hf O O Hf O O O Hf O O O Hf O O O Hf O Hf O O O O O O O O O O O Hf O O Hf Hf Hf O O Hf O O Hf Hf Hf Hf Hf Hf Hf O O O Hf Hf Hf O O O O O O Hf O Pb O O Pb O O Pb O Ti Ti O O O Ti O Ti O O O Pb", "tags": "01001000101100110111010010110011010010011000100000010010000101110110111111221222111211221221211221211122211212222211212222212122211111112111121211111111111111111111", "positions_angstrom": [[7.891, 5.193, 6.298], [9.391, 1.793, 10.312], [6.822, 0.282, 8.028], [1.609, 0.13, 7.979], [1.737, 1.812, 10.252], [0.536, 1.276, 5.857], [8.693, 3.921, 6.963], [8.406, 7.182, 8.0], [6.182, 9.695, 12.626], [0.491, 7.145, 7.892], [8.913, 4.674, 10.076], [7.846, 1.737, 9.844], [2.058, 3.404, 5.349], [9.74, 7.282, 8.938], [9.73, 6.082, 10.054], [6.956, 9.043, 10.071], [4.563, 2.6, 8.237], [1.584, 5.931, 13.958], [3.347, 5.009, 11.649], [7.444, 4.95, 10.711], [5.439, 8.671, 7.732], [0.332, 9.521, 10.869], [3.94, 5.146, 5.21], [1.858, 6.798, 5.619], [2.985, 5.459, 10.121], [4.308, 0.776, 5.908], [6.055, 5.774, 10.866], [4.489, 6.442, 17.747], [6.03, 9.64, 8.882], [7.02, 7.79, 5.826], [3.8, 1.161, 11.866], [7.309, 8.277, 14.808], [7.302, 1.797, 8.294], [9.986, 8.685, 9.755], [4.41, 7.724, 5.464], [0.564, 7.515, 6.296], [6.927, 8.612, 11.664], [9.622, 7.086, 5.668], [4.414, 2.258, 5.16], [3.107, 2.27, 10.971], [9.925, 0.536, 11.279], [1.221, 1.483, 8.781], [6.127, 2.892, 8.335], [3.434, 6.524, 5.946], [4.99, 4.903, 11.743], [3.928, 3.719, 7.282], [5.436, 10.142, 5.551], [4.317, 1.161, 7.5], [8.194, 6.815, 6.419], [3.628, 3.622, 5.694], [8.135, 2.38, 7.01], [2.792, 5.934, 12.832], [0.884, 2.815, 6.278], [3.536, 6.479, 7.556], [10.118, 1.435, 8.924], [1.424, 10.497, 6.357], [8.848, 4.271, 8.523], [2.868, 0.084, 5.62], [5.616, 8.594, 6.115], [9.582, 3.35, 10.833], [0.703, 9.109, 6.038], [6.21, 7.139, 11.71], [2.748, 3.537, 11.887], [4.634, 10.122, 9.661], [10.112, 3.799, 6.189], [4.05, 2.691, 9.738], [3.815, 6.456, 9.126], [1.507, 2.741, 7.794], [5.392, 6.11, 9.418], [2.022, 9.466, 16.513], [3.417, 9.264, 10.382], [3.342, 7.902, 9.571], [9.852, 3.452, 16.389], [9.685, 6.508, 15.757], [10.035, 0.953, 22.061], [8.287, 10.337, 21.774], [6.553, 10.714, 16.371], [6.535, 10.015, 23.586], [8.286, 7.614, 21.582], [8.283, 2.364, 21.575], [8.459, 4.844, 15.969], [2.535, 10.157, 13.836], [3.244, 2.274, 15.357], [4.784, 8.868, 23.164], [10.063, 6.486, 20.012], [6.58, 3.251, 18.396], [1.284, 8.869, 23.167], [1.284, 5.091, 21.777], [3.182, 1.223, 19.892], [4.784, 10.338, 21.772], [8.284, 3.615, 23.161], [4.776, 4.145, 16.493], [8.285, 5.089, 21.775], [7.004, 3.253, 15.328], [8.3, 6.961, 19.14], [3.036, 2.322, 23.531], [3.039, 7.574, 23.539], [4.54, 1.318, 17.692], [6.534, 6.202, 22.066], [4.301, 4.204, 19.126], [9.106, 7.248, 13.825], [0.44, 1.54, 14.28], [4.782, 5.09, 21.776], [6.531, 7.574, 23.534], [6.534, 2.323, 23.529], [2.965, 6.758, 19.937], [6.806, 5.871, 16.664], [4.781, 7.615, 21.579], [9.576, 8.191, 18.099], [4.782, 2.364, 21.575], [10.031, 2.321, 23.534], [1.284, 10.339, 21.774], [3.034, 0.953, 22.06], [1.281, 7.617, 21.585], [4.273, 9.308, 18.563], [6.031, 10.208, 18.253], [8.286, 8.867, 23.165], [0.258, 7.991, 16.548], [3.033, 10.015, 23.587], [1.281, 2.366, 21.577], [4.783, 3.615, 23.161], [10.036, 10.014, 23.59], [10.032, 7.572, 23.543], [1.158, 7.661, 19.519], [10.034, 6.205, 22.069], [10.098, 10.464, 13.581], [1.283, 3.617, 23.163], [6.536, 0.952, 22.059], [3.033, 6.205, 22.068], [5.103, 2.224, 15.907], [8.625, 5.22, 18.136], [1.46, 1.712, 17.383], [6.79, 8.481, 18.814], [4.82, 7.484, 19.372], [2.529, 0.283, 18.209], [4.843, 2.372, 19.51], [6.534, 4.763, 23.589], [6.427, 6.171, 19.795], [7.912, 5.644, 14.08], [6.352, 0.908, 19.804], [1.952, 7.262, 14.894], [10.034, 4.762, 23.591], [1.256, 2.694, 15.632], [3.032, 4.763, 23.591], [5.779, 6.476, 14.757], [5.487, 1.135, 14.112], [1.32, 9.565, 19.148], [2.69, 4.972, 17.624], [1.852, 9.792, 10.365], [0.181, 6.21, 13.214], [8.927, 3.095, 18.705], [1.487, 6.934, 17.685], [6.714, 9.961, 14.653], [4.251, 10.35, 13.061], [10.034, 8.961, 14.857], [8.396, 8.349, 12.251], [8.195, 0.444, 13.979], [2.88, 8.908, 15.041], [4.679, 9.156, 14.781], [5.742, 4.856, 17.882], [1.592, 4.608, 14.878], [0.406, 9.026, 12.366], [3.846, 8.97, 11.898], [7.209, 2.498, 13.3]]}, "run_times": ["melt and quench of 2 cells with the learned potential PET-MAD, 64 runs (164 atoms): 3,334 to 6,077 s each on 4 vCPUs (AMD EPYC).", "r²SCAN relaxation, 127 runs (164 atoms): 115 to 1,108 s each on 16 vCPUs (AMD EPYC, Intel Xeon).", "HSE06 single point, 4 runs (164 atoms): 477 to 693 s each on 16 vCPUs (AMD EPYC)."]}